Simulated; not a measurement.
{"series": "Grain boundaries in Mo (bcc): symmetric tilt about [-111]", "what_changes": "the tilt angle, which is 0° on (110)", "about": "These values are gathered from the members' own records, and the series may have further members that aren't given here. A pair of members is compared in the methods that have both. The methods disagree on it if two put it in opposite orders, each by more than any stated margin, and it's otherwise too close to tell if one is within that margin. Signs are counted likewise. A percentage is null where the mean size is within the margin. Agreement between methods doesn't show that they're right.", "quantities": [{"quantity": "the boundary's energy, in J/m²", "methods_and_checks": ["DFT at 0 K in the DFT code, on the lowest form that a search with potentials found, but for any that was set aside. r²SCAN relaxed it, and PBEsol and RPBE are single points, scaled to their own bulk volumes. The parted faces keep the boundary's repeat, with no larger reconstruction, and may keep part of the boundary. This sort missed its lab check, of clean boundaries in metals. The median of three of our higher-energy boundaries stood for a polycrystal. The energies were measured hot, and ours are at 0 K. Works of separation are unchecked."], "members": [{"member": "11.6°, Σ73 (981)[-111] symmetric tilt boundary", "r²SCAN": 1.484, "PBEsol": 1.461, "RPBE": 1.34}, {"member": "13.2°, Σ57 (871)[-111] symmetric tilt boundary", "r²SCAN": 1.572, "PBEsol": 1.546, "RPBE": 1.418}, {"member": "15.2°, Σ43 (761)[-111] symmetric tilt boundary", "r²SCAN": 1.662, "PBEsol": 1.636, "RPBE": 1.5}, {"member": "17.9°, Σ31 (651)[-111] symmetric tilt boundary", "r²SCAN": 1.801, "PBEsol": 1.765, "RPBE": 1.618}, {"member": "21.8°, Σ21 (541)[-111] symmetric tilt boundary", "r²SCAN": 1.944, "PBEsol": 1.91, "RPBE": 1.749}, {"member": "24.4°, Σ67 (972)[-111] symmetric tilt boundary", "r²SCAN": 2.015, "PBEsol": 1.986, "RPBE": 1.811}, {"member": "27.8°, Σ13 (431)[-111] symmetric tilt boundary", "r²SCAN": 1.931, "PBEsol": 1.898, "RPBE": 1.73}, {"member": "32.2°, Σ39 (752)[-111] symmetric tilt boundary", "r²SCAN": 2.092, "PBEsol": 2.062, "RPBE": 1.88}, {"member": "34.0°, Σ79 (10 7 3)[-111] symmetric tilt boundary", "r²SCAN": 2.104, "PBEsol": 2.072, "RPBE": 1.891}, {"member": "38.2°, Σ7 (321)[-111] symmetric tilt boundary", "r²SCAN": 1.988, "PBEsol": 1.946, "RPBE": 1.777}, {"member": "43.6°, Σ49 (853)[-111] symmetric tilt boundary", "r²SCAN": 1.956, "PBEsol": 1.915, "RPBE": 1.756}, {"member": "46.8°, Σ19 (532)[-111] symmetric tilt boundary", "r²SCAN": 1.785, "PBEsol": 1.744, "RPBE": 1.597}, {"member": "50.6°, Σ37 (743)[-111] symmetric tilt boundary", "note": "The grains are distorted even in their middles (an atom's neighbours lie up to 0.14 Å from their places), so the two boundaries interact. ", "r²SCAN": 1.596, "PBEsol": 1.549, "RPBE": 1.426}, {"member": "52.7°, Σ61 (954)[-111] symmetric tilt boundary", "r²SCAN": 1.508, "PBEsol": 1.456, "RPBE": 1.345}, {"member": "60.0°, Σ3 (112)[1-10] symmetric tilt boundary", "r²SCAN": 0.627, "PBEsol": 0.575, "RPBE": 0.539}], "agreement": {"margin": 0.02, "all methods": {"on_each_member's_sign": {"agree": 15, "disagree": 0}, "on_each_pair's_order": {"agree": 98, "disagree": 0, "too_close_to_tell": 7}}, "PBEsol against r²SCAN": {"on_each_member's_sign": {"agree": 15, "disagree": 0}, "on_each_pair's_order": {"agree": 98, "disagree": 0, "too_close_to_tell": 7}, "mean_difference": -0.0363, "mean_absolute_difference_as_percent_of_the_mean_size": 2.1, "mean_absolute_difference_in_changes_between_members_as_percent_of_their_mean_size": 2.9}, "RPBE against r²SCAN": {"on_each_member's_sign": {"agree": 15, "disagree": 0}, "on_each_pair's_order": {"agree": 99, "disagree": 0, "too_close_to_tell": 6}, "mean_difference": -0.179, "mean_absolute_difference_as_percent_of_the_mean_size": 10.3, "mean_absolute_difference_in_changes_between_members_as_percent_of_their_mean_size": 9.6}}}, {"quantity": "the work of separation, in J/m²", "methods_and_checks": ["DFT at 0 K in the DFT code, on the lowest form that a search with potentials found, but for any that was set aside. r²SCAN relaxed it, and PBEsol and RPBE are single points, scaled to their own bulk volumes. The parted faces keep the boundary's repeat, with no larger reconstruction, and may keep part of the boundary. This sort missed its lab check, of clean boundaries in metals. The median of three of our higher-energy boundaries stood for a polycrystal. The energies were measured hot, and ours are at 0 K. Works of separation are unchecked."], "members": [{"member": "11.6°, Σ73 (981)[-111] symmetric tilt boundary", "r²SCAN": 4.79, "PBEsol": 5.03, "RPBE": 4.13}, {"member": "13.2°, Σ57 (871)[-111] symmetric tilt boundary", "r²SCAN": 4.72, "PBEsol": 4.96, "RPBE": 4.07}, {"member": "15.2°, Σ43 (761)[-111] symmetric tilt boundary", "r²SCAN": 4.66, "PBEsol": 4.9, "RPBE": 4.01}, {"member": "17.9°, Σ31 (651)[-111] symmetric tilt boundary", "r²SCAN": 4.57, "PBEsol": 4.82, "RPBE": 3.93}, {"member": "21.8°, Σ21 (541)[-111] symmetric tilt boundary", "r²SCAN": 4.47, "PBEsol": 4.72, "RPBE": 3.84}, {"member": "24.4°, Σ67 (972)[-111] symmetric tilt boundary", "r²SCAN": 4.39, "PBEsol": 4.64, "RPBE": 3.77}, {"member": "27.8°, Σ13 (431)[-111] symmetric tilt boundary", "r²SCAN": 4.53, "PBEsol": 4.79, "RPBE": 3.9}, {"member": "32.2°, Σ39 (752)[-111] symmetric tilt boundary", "r²SCAN": 4.35, "PBEsol": 4.62, "RPBE": 3.74}, {"member": "34.0°, Σ79 (10 7 3)[-111] symmetric tilt boundary", "r²SCAN": 4.34, "PBEsol": 4.6, "RPBE": 3.72}, {"member": "38.2°, Σ7 (321)[-111] symmetric tilt boundary", "r²SCAN": 4.53, "PBEsol": 4.79, "RPBE": 3.9}, {"member": "43.6°, Σ49 (853)[-111] symmetric tilt boundary", "r²SCAN": 4.53, "PBEsol": 4.8, "RPBE": 3.89}, {"member": "46.8°, Σ19 (532)[-111] symmetric tilt boundary", "r²SCAN": 4.68, "PBEsol": 4.95, "RPBE": 4.03}, {"member": "50.6°, Σ37 (743)[-111] symmetric tilt boundary", "note": "The grains are distorted even in their middles (an atom's neighbours lie up to 0.14 Å from their places), so the two boundaries interact. ", "r²SCAN": 4.85, "PBEsol": 5.13, "RPBE": 4.19}, {"member": "52.7°, Σ61 (954)[-111] symmetric tilt boundary", "r²SCAN": 4.91, "PBEsol": 5.2, "RPBE": 4.24}, {"member": "60.0°, Σ3 (112)[1-10] symmetric tilt boundary", "r²SCAN": 5.64, "PBEsol": 5.94, "RPBE": 4.92}], "agreement": {"margin": 0.04, "all methods": {"on_each_member's_sign": {"agree": 15, "disagree": 0}, "on_each_pair's_order": {"agree": 94, "disagree": 0, "too_close_to_tell": 11}}, "PBEsol against r²SCAN": {"on_each_member's_sign": {"agree": 15, "disagree": 0}, "on_each_pair's_order": {"agree": 94, "disagree": 0, "too_close_to_tell": 11}, "mean_difference": 0.262, "mean_absolute_difference_as_percent_of_the_mean_size": 5.6, "mean_absolute_difference_in_changes_between_members_as_percent_of_their_mean_size": 6.5}, "RPBE against r²SCAN": {"on_each_member's_sign": {"agree": 15, "disagree": 0}, "on_each_pair's_order": {"agree": 95, "disagree": 0, "too_close_to_tell": 10}, "mean_difference": -0.645, "mean_absolute_difference_as_percent_of_the_mean_size": 13.8, "mean_absolute_difference_in_changes_between_members_as_percent_of_their_mean_size": 8.8}}}, {"quantity": "the excess volume, in Å³/Å²", "methods_and_checks": ["DFT at 0 K in the DFT code, on the lowest form that a search with potentials found, but for any that was set aside. r²SCAN relaxed it, and PBEsol and RPBE are single points, scaled to their own bulk volumes. The parted faces keep the boundary's repeat, with no larger reconstruction, and may keep part of the boundary. This sort missed its lab check, of clean boundaries in metals. The median of three of our higher-energy boundaries stood for a polycrystal. The energies were measured hot, and ours are at 0 K. Works of separation are unchecked."], "members": [{"member": "11.6°, Σ73 (981)[-111] symmetric tilt boundary", "r²SCAN": 0.13}, {"member": "13.2°, Σ57 (871)[-111] symmetric tilt boundary", "r²SCAN": 0.18}, {"member": "15.2°, Σ43 (761)[-111] symmetric tilt boundary", "r²SCAN": 0.15}, {"member": "17.9°, Σ31 (651)[-111] symmetric tilt boundary", "r²SCAN": 0.21}, {"member": "21.8°, Σ21 (541)[-111] symmetric tilt boundary", "r²SCAN": 0.18}, {"member": "24.4°, Σ67 (972)[-111] symmetric tilt boundary", "r²SCAN": 0.22}, {"member": "27.8°, Σ13 (431)[-111] symmetric tilt boundary", "r²SCAN": 0.25}, {"member": "32.2°, Σ39 (752)[-111] symmetric tilt boundary", "r²SCAN": 0.25}, {"member": "34.0°, Σ79 (10 7 3)[-111] symmetric tilt boundary", "r²SCAN": 0.26}, {"member": "38.2°, Σ7 (321)[-111] symmetric tilt boundary", "r²SCAN": 0.24}, {"member": "43.6°, Σ49 (853)[-111] symmetric tilt boundary", "r²SCAN": 0.23}, {"member": "46.8°, Σ19 (532)[-111] symmetric tilt boundary", "r²SCAN": 0.19}, {"member": "50.6°, Σ37 (743)[-111] symmetric tilt boundary", "note": "The grains are distorted even in their middles (an atom's neighbours lie up to 0.14 Å from their places), so the two boundaries interact. ", "r²SCAN": 0.15}, {"member": "52.7°, Σ61 (954)[-111] symmetric tilt boundary", "r²SCAN": 0.15}, {"member": "60.0°, Σ3 (112)[1-10] symmetric tilt boundary", "r²SCAN": 0.07}]}]}